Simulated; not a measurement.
{"formula": "HgIn2Se4", "space_group": "I-4", "property": "relaxed structure and ground state", "method": {"name": "optB88-vdW", "program": "VASP 6.6.1", "in_general": "The crystal is relaxed with density functional theory in VASP, a plane-wave PAW code, using optB88-vdW, a nonlocal van der Waals functional, with spin. DFT starts from a learned potential's guess (PET-MAD or PET-OMat) where that lies near the starting structure, and from the starting structure too where the guess goes far. A few collinear magnetic orders are tried wherever a moment survives, and the relaxation keeps the starting symmetry unless such an order lowers it. All this is at 0 K, for perfectly ordered crystals, without zero-point energy, spin–orbit coupling or a Hubbard U. VASP gives the energies, forces and stresses, and our own optimiser moves the atoms and the cell, with the stress corrected for the finite cutoff."}, "structure": {"cell": {"a": 5.936, "c": 11.719}, "sites": [["Hg", "2a", 0, 0, 0], ["In", "2b", 0, 0, 0.5], ["In", "2c", 0, 0.5, 0.25], ["Se", "8g", 0.2183, 0.2701, 0.6404]], "relaxed_in": "optB88-vdW", "starting_structure": "a measured one from the Crystallography Open Database", "before_relaxation": {"space_group": "I-4", "cell": {"a": 5.764, "c": 11.8}, "sites": [["Hg", "2a", 0, 0, 0], ["In", "2b", 0, 0, 0.5], ["In", "2c", 0, 0.5, 0.25], ["Se", "8g", 0.23, 0.27, 0.637]]}}, "values": {"volume_Å3_per_atom": 29.5, "density_g_per_cm3": 6.0, "formation_energy_eV_per_atom": -0.433, "band_gap_eV": 0.44, "least_direct_gap_eV": 0.44, "magnetic_order": "none"}, "measured": ["Measured at an unlisted temperature: a = 5.764 Å and c = 11.800 Å (Hahn et al., Zeitschrift für anorganische und allgemeine Chemie 279, 241, 1955; COD 1537377). The relaxed volume is 5.3% larger. In the measured cell, the relaxed fractional coordinates put every atom within 0.08 Å of its measured place."], "notes_on_the_results": {"notes": ["Relaxed HgIn₂Se₄: space group I-4, 7 atoms in the primitive cell, 29.50 Å³ per atom, 6.00 g/cm³", "Neighbours: Hg has 4 Se at 2.71 Å [HgSe₄ tetrahedron, angles 105 to 112°]. In1 has 4 Se at 2.64 Å [InSe₄ tetrahedron, angles 103 to 113°]. In2 has 4 Se at 2.65 Å [InSe₄ tetrahedron, angles 104 to 122°]. Se has 2 In at 2.64 and 2.65 Å and 1 Hg at 2.71 Å.", "Formation energy: −0.433 eV per atom, from β-Hg (space group I4/mmm; optB88-vdW puts this form 26 meV per atom lower than α-Hg), tetragonal In (space group I4/mmm) and trigonal Se (space group P3_121).", "Magnetism: no moments survive from a start with parallel spins.", "Band gap (optB88-vdW): 0.44 eV, direct, at Γ."]}, "run_times": {"this_calculation": ["VASP, optB88-vdW single point, 3 runs (7 atoms): from 30 s (3×3×3 k-mesh, spin-polarised, light settings) to 64 s (5×5×5 k-mesh) on 16 vCPUs (AMD EPYC), summing to 2.3 min.", "The learned potential PET-OMat, finite-difference Hessian to precondition DFT's relaxation (7 atoms): 11 s on 4 vCPUs (AMD EPYC).", "VASP, optB88-vdW relaxation (7 atoms, 4×4×4 k-mesh, 4 steps): 1.7 min on 16 vCPUs (AMD EPYC).", "VASP, optB88-vdW single point with band energies (7 atoms, 5×5×5 k-mesh, bands at 100 k-points): 2.1 min on 16 vCPUs (AMD EPYC).", "Together these used 98 vCPU-minutes."]}}